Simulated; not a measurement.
{"formula": "Hg3ReF6", "space_group": "C2/m", "property": "Bader charges", "method": {"name": "r²SCAN+rVV10, with Bader's analysis of the density", "program": "our DFT code", "known_error": "In our tests on over 100 crystals, our DFT code's and VASP's mean charges of an element differed by 0.01 e in the median, and by about 0.3 e at most, in perchlorates, where our DFT code's match a calculation with all the electrons."}, "notes": ["A Bader charge is not an oxidation state: in a salt it's usually smaller, and in an alloy it also counts how the atoms share the space.", "Our own script averages the atoms' charges, and gives any maximum of the density on a bond between two like atoms of a non-metal or metalloid to those atoms.", "Electrons between the atoms, as in an electride, count as an atom's unless the density has a maximum there.", "The values leave out spin–orbit coupling.", "The remaining notes are on the crystal's structure and ground state.", "Without a U, r²SCAN+rVV10 can turn an insulating oxide or halide with moments into a metal.", "The magnetic orders were compared without spin–orbit coupling, which is strong on Re, and can change which is lowest.", "r²SCAN+rVV10 can give a metal moments that are too large, or that the real one lacks, and can choose the wrong order."], "caution": "The crystal's structure or ground state is in some doubt; see the notes after the results.", "values": {"mean_charges_e": {"Hg": 0.32, "Re": 2.92, "F": -0.64}, "mean_basin_volumes_Å3": {"Hg": 22.6, "Re": 10.1, "F": 14.2}}, "structure": {"cell": {"a": 5.044, "b": 8.775, "c": 7.543, "beta": 102.28}, "sites": [["Hg", "2a", 0, 0, 0], ["Hg", "4g", 0, 0.3319, 0], ["Re", "2d", 0, 0.5, 0.5], ["F", "4i", 0.2604, 0, 0.6679], ["F", "8j", 0.2007, 0.3502, 0.6487]], "relaxed_in": "r²SCAN+rVV10", "starting_structure": "a calculated one, made by putting other elements into a structure from the Materials Project or the Crystallography Open Database and relaxing it with the learned potential PET-OMat"}, "ground_state": {"method": "r²SCAN+rVV10", "program": "our DFT code", "energy_above_hull_meV_per_atom": 0, "magnetic_order": "ferromagnetic", "kind_of_order_is_decided_in_this_method": false}, "notes_on_the_results": {"notes": ["The remaining notes are on the crystal's structure and ground state.", "The crystal's relaxation began in space group P-31m with 10 atoms in the primitive cell, and didn't keep that symmetry.", "The magnetic order is undecided, since the lowest states are too close to rank with confidence."]}, "run_times": {"this_property": ["Our DFT code, r²SCAN+rVV10 single point with Bader charges (20 atoms, 350 k-points, spin-polarised): 2.6 min on 16 vCPUs (Intel Xeon)."]}}